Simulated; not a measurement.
{"formula": "Ni4TiGeO8", "space_group": "F-43m", "property": "piezoelectric response", "method": {"name": "r²SCAN+U (U = 2.4 eV on Ni and 1.4 eV on Ti), from the Berry phases and stresses of strained cells, the Born charges and the vibrations at Γ, at 0 K, with those charges from Berry phases, and with the electronic permittivity in HSE06, in its magnetic order and averaged over that order's domains", "program": "dft", "known_error": "In our tests of r²SCAN on three crystals like wurtzite, d₃₃ was 2 to 20% from the measured one, and a soft crystal's coefficients, or those whose electrons' and atoms' parts largely cancel, can be much further off; none of those tests was on a magnet."}, "notes": ["The coefficients are the independent ones of one structural domain, in Voigt's notation, with x along a and y in the plane of a and b. e is for a held strain, and d for a free crystal. Both change sign in the inverted crystal.", "The remaining notes are on the crystal's structure and ground state.", "In our tests on oxides of divalent Mn or Ni, the gap in r²SCAN with a U was mostly too narrow, by up to 1.8 eV.", "r²SCAN+U can choose the wrong magnetic order, or give one to a crystal that really has none."], "caution": "Some of these results are doubtful; see the notes after them.", "structure": {"cell": {"a": 8.298}, "sites": [["Ni", "16e", 0.6256, 0.6256, 0.6256], ["Ti", "4a", 0, 0, 0], ["Ge", "4c", 0.25, 0.25, 0.25], ["O", "16e", 0.3744, 0.3744, 0.3744], ["O", "16e", 0.8723, 0.8723, 0.8723]], "relaxed_in": "r²SCAN+U (U = 2.4 eV on Ni and 1.4 eV on Ti)", "starting_structure": "a calculated one from the Materials Project"}, "values": {"largest_longitudinal_e_C_per_m2": 0.03, "largest_longitudinal_d_pC_per_N": 0.2, "largest_shear_d_pC_per_N": 0.3, "size_of_hydrostatic_d_pC_per_N": 0.0, "largest_longitudinal_g_mV_m_per_N": 1.9, "largest_thickness_coupling_k2_percent": 0.0, "largest_shear_thickness_coupling_k2_percent": 0.0, "largest_clamped_film_e31f_C_per_m2": 0.03, "largest_harvesting_figure_GPa": 0.01, "e_C_per_m2": {"e14": 0.02}, "d_pC_per_N": {"d14": 0.3}, "elastic_constants_GPa": {"C11": 297, "C12": 154, "C44": 87.2}}, "ground_state": {"method": "r²SCAN+U", "program": "dft", "energy_above_hull_meV_per_atom": 2, "magnetic_order": "antiferromagnetic"}, "notes_on_the_results": {"notes": ["Those differ slightly, which adds to the error of any difference between the runs, and can by itself fail a check.", "Perturbation theory here doesn't take r²SCAN with spin, so the electronic permittivity, on which k² and g rest in part, is HSE06's. The field's k-mesh was a little too coarse. So HSE06's response is corrected by half of the change that PBEsol+U shows from that mesh to a converged one, since HSE06's electronic permittivity changed by about that share in our tests. Uncorrected, the mean electronic permittivity is 4.35. In our tests HSE06's electronic permittivity was 5% below the measured one in MnO, and 7 to 25% below PBEsol+U's in four oxides.", "The longitudinal e is largest in size along [111], at +0.03 C/m². Of that, +0.19 comes from the electrons with the atoms held, and −0.16 from the atoms' shifts, to which the vibration at 646 cm⁻¹ (74% O and 21% Ti, by kinetic energy) gives −0.29.", "A plate's most nearly longitudinal thickness vibration has a coupling k² of under 0.1%, however the plate is cut. A shear thickness vibration's k² is under 0.1% in any cut.", "In a film that its substrate holds in the plane, the transverse coefficient e₃₁,f, which is the charge on its faces for a stretch in the plane, is up to 0.03 C/m² in size, with the film's normal along (x, y, z) = (0.50, 0.50, 0.71). The harvesting figure e₃₁,f²/ε is under 0.1 GPa.", "In size, the largest longitudinal d is 0.2 pC/N, along [111]. The largest voltage coefficient g of a plate with electrodes on its faces, which is d over the free crystal's permittivity, both along its normal, is 1.9 mV m/N, along [111]. The largest shear coefficient of any cut is 0.3 pC/N in size, with the field along [001], and the shear in the plane normal to the field. The crystal isn't polar, so an equal pressure on all sides gives no polarisation.", "No total e here reaches 0.1 C/m², and two programs' values can differ by 0.02 C/m², so e and the figures that follow from it are rough.", "For comparison, the crystal was relaxed again and calculated wholly in PBEsol, with a U of 6.2 eV on Ni. Its volume there is 0.2% smaller. Its gap on the k-mesh is then 2.63 eV. That gives a largest longitudinal e of 0.05 C/m² and d of 0.3 pC/N. That relaxation, and any run in PBEsol with phonons or Berry phases, count in this record's times, but not in its values."]}, "run_times": {"this_property": ["r²SCAN+U finite-difference Γ-point phonons with their ground state (28 atoms, 36 k-points, spin-polarised): 28 min on 4 vCPUs (Intel Xeon 6975P-C).", "r²SCAN+U single point with Berry-phase polarisation, 16 runs (28 atoms, spin-polarised): from 36 s to 2.1 min (both of those: 48 k-points) on 4 vCPUs, summing to 19 min.", "r²SCAN+U single point with Berry-phase polarisation, 6 runs (28 atoms, spin-polarised): from 22 s to 75 s (both of those: 48 k-points) on 16 vCPUs, summing to 3.6 min.", "HSE06 single point (28 atoms, 8 k-points, spin-polarised): 41 s on 16 vCPUs (AMD EPYC).", "HSE06 DFPT permittivity and Born charges with their ground state (28 atoms, 8 k-points, spin-polarised): 20 min on 16 vCPUs (AMD EPYC).", "PBEsol+U single point, 2 runs (28 atoms, spin-polarised): 13 s (36 k-points) and 52 s (150 k-points) on 4 vCPUs.", "PBEsol+U single point (28 atoms, 150 k-points, spin-polarised): 55 s on 4 vCPUs (Intel Xeon 6975P-C).", "PBEsol+U single point with band energies, 2 runs (28 atoms, 150 k-points, spin-polarised): 83 s (bands at 65 k-points) and 1.9 min (bands at 32 k-points) on 4 vCPUs.", "PBEsol+U DFPT permittivity and Born charges with their ground state (28 atoms, 8 k-points, spin-polarised): 8.3 min on 4 vCPUs (Intel Xeon 6975P-C).", "PBEsol+U DFPT permittivity and Born charges with their ground state (28 atoms, 64 k-points, further k-points of its own for the field's response, spin-polarised): 2.1 min on 4 vCPUs (AMD EPYC 9R45).", "PBEsol+U relaxation (28 atoms, 36 k-points, spin-polarised, 5 steps): 13 s on 16 vCPUs (AMD EPYC).", "PBEsol+U single point with band energies (28 atoms, 150 k-points, bands at 65 k-points, spin-polarised): 5 s on one H100 GPU.", "PBEsol+U single point with band energies (28 atoms, 150 k-points, bands at 32 k-points, spin-polarised): 67 s on 4 vCPUs (AMD EPYC 9R45).", "PBEsol+U DFPT Γ-point phonons, permittivity and Born charges with their ground state (28 atoms, 64 k-points, further k-points of its own for the field's response, spin-polarised): 4.5 min on 16 vCPUs (AMD EPYC).", "PBEsol+U single point with Berry-phase polarisation, 3 runs (28 atoms, 75 k-points, spin-polarised): 37 to 58 s each on 4 vCPUs (AMD EPYC), summing to 2.5 min.", "PBEsol+U single point with Berry-phase polarisation, 2 runs (28 atoms, 75 k-points, spin-polarised): 19 to 25 s each on 16 vCPUs (AMD EPYC).", "Together these used 12 vCPU-hours and 5 s of an H100."]}}